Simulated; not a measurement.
{"formula": "HfCrCo", "space_group": "Imma", "property": "optical response and colour of a metal", "method": {"name": "r²SCAN", "program": "dft", "known_error": "In our tests on 21 metals, its reflectance near 633 nm missed the measured one by 4 percentage points in the median, but by 19 to 28 in copper, TiN and AuAl₂, and in an earlier test by 38 in VN."}, "notes": ["The spectrum is that of independent particles, without local fields or spin–orbit coupling. The free electrons' damping isn't calculated, but taken as 0.1 eV. The transitions between bands are smeared by 0.1 eV, and their lifetimes, which would smooth peaks and dips, are left out.", "A reflectance is a flat surface's at normal incidence, and the colour is that of its mirror reflection in daylight. They and ε are means over polarisations. The film is free-standing and has that mean ε, and the sunlight is AM1.5G. The sphere is far smaller than the wavelength, and a value for a range is a mean over photon energy.", "These are the figures of the magnetic order that is given, and can change much with that order. The plasma energy and colour can be far off if the moments are false.", "The lowest plasmon is taken as the first energy at which ε₁ rises through zero with an ε₂ under 2, or under 5 if that zero is sharp. The strongest peak of energy loss can lie far higher. Over 8 eV ε₁ often grazes zero, so the plasmon can be many eV wide, and another zero could have counted. Its energy hasn't been tested against measurement.", "The remaining notes are on the crystal's structure and ground state.", "r²SCAN puts the magnetic metals Cr, Fe and Co too low in energy beside many of their compounds, so one that has been made can seem unstable, most of all where that element is among its competing phases.", "r²SCAN can give a metal moments that are too large, or that the real one lacks, and can choose the wrong order."], "values": {"unscreened_plasma_energy_of_free_electrons_eV": 3.44, "least_unscreened_plasma_energy_over_polarisations_eV": 3.3, "polarisation_of_plasmon_and_onset": "none, as they are those of the mean ε", "lowest_plasmon_eV": 9.32, "interband_onset_eV": null, "reflectance_percent": {"450 nm": 57, "550 nm": 58, "633 nm": 56, "650 nm": 56}, "permittivity_at_633_nm": {"ε1": 4.7, "ε2": 27}, "interband_ε2": {"0.5 eV": 52, "0.75 eV": 52, "1 eV": 39, "1.25 eV": 36, "1.5 eV": 31, "2 eV": 26, "3 eV": 20, "5 eV": 9.1}, "colour_CIELAB": {"L*": 80, "a*": -1, "b*": 0, "C*": 1}, "sunlight_absorbed_by_an_opaque_piece_percent": 41, "daylight_through_a_10_nm_film_percent": 16, "width_of_hyperbolic_range_eV": 0.0, "absorption_of_a_small_sphere_in_water_um2_per_um3": {"400 to 700 nm": 11, "700 to 1350 nm": 4.0}, "mean_interband_ε2_from_800_to_2500_nm": 42}, "structure": {"cell": {"a": 4.747, "b": 5.088, "c": 7.168}, "sites": [["Hf", "4e", 0, 0.25, 0.6226], ["Cr", "4c", 0.25, 0.25, 0.25], ["Co", "4a", 0, 0, 0]], "relaxed_in": "r²SCAN", "starting_structure": "a calculated one from the Alexandria database"}, "ground_state": {"method": "r²SCAN", "program": "dft", "energy_above_hull_meV_per_atom": 169, "magnetic_order": "antiferromagnetic"}, "notes_on_the_results": {"notes": ["The free electrons' plasma energy is 3.44 eV (3.6 along a, 3.5 along b and 3.3 along c). The mean ε₁ first rises through zero at 0.46 eV, but with an ε₂ of 61 that is too damped to count as a plasmon. The lowest zero that is sharp, or has little loss, is the plasmon at 9.32 eV.", "The mean ε₂ of the transitions between bands is already over 1 at 0.3 eV, the lowest energy that is looked at, so no onset is given. A clear window, in which it stays under 1 just above the plasmon, is looked for only where the plasmon lies under 5 eV.", "At 633 nm, depending on the polarisation, it reflects 54% along a, 58% along b and 56% along c, a contrast of 4 points.", "The absorption of a small sphere of it in water has no strong, clear peak between 0.5 and 5 eV, but rises to 58 μm² per μm³ by 5 eV. The sphere's plasmon needs ε₁ near −3.5 and a small ε₂.", "From 2.29 eV to 3.02 eV, ε₁ is negative for one polarisation and positive for another, and that is the widest of several such stretches. But to count as hyperbolic it has to be larger in size than ε₂ in both, and no such range is 0.05 eV wide. Within that stretch it comes nearest at 2.56 eV, where ε is 3.0 + 26i along a, −3.7 + 24i along b and −0.67 + 23i along c."]}, "run_times": {"this_property": ["r²SCAN single point with independent-particle optics (6 atoms, 1,056 k-points, 528-point k-mesh for the optics, 117 bands, k·p interpolation between the k-points, spin-polarised): 3.6 min on 16 vCPUs (Intel Xeon)."]}}